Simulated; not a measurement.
{"formula": "PbTiO3", "space_group": "P4mm", "property": "point defect", "of": {"defect": "Pb on Ti's site"}, "method": {"name": "r²SCAN supercell at one k-point, searched from several starting structures in PBEsol, corrected for its size, and set against HSE06's band edges, with the energies of the states that are stable or nearly so from a larger supercell of 125 atoms", "program": "VASP 6.6.1, with our DFT code for the band edges and the permittivity, and pydefect 0.10.1 for the correction", "known_error": "This sort of defect wasn't checked systematically, but donors' levels deeper than 0.1 eV were 0.4 eV from measured ones on average, and anion vacancies' 0.6 eV; formation energies were 0.5 eV off for Schottky and Frenkel pairs, nearly all in halides, and a like calculation of neutral oxygen vacancies was 0.8 eV off; those tests had no larger supercell."}, "notes": ["Charges from +2 to −2 were calculated, in a supercell of 60 atoms whose images lie 9.7 Å apart. There, at one mean-value k-point, away from Γ, VASP relaxed 18 defect structures with PBEsol, and then, with r²SCAN, the best at each charge that the defect held. A relaxation stops, often at its first step in the second functional, once it is predicted to gain under 4 meV more in the first or 8 meV in the second, and that gain is counted. One that runs out of steps may have up to 50 meV left. The size correction (after Kumagai and Oba) uses a static permittivity of 17 to 52 by axis.", "The remaining notes are on the crystal's structure and ground state.", "The gap in r²SCAN is typically 20 to 30% too narrow, by our tests."], "caution": "Some of these results are doubtful; see the notes after them.", "values": {"host_band_gap_eV": 3.06, "stable_charges": [0, -2], "further_charges_may_be_stable": true, "transition_levels": [{"charges": "0/-2", "above_valence_band_eV": 1.57, "below_conduction_band_eV": 1.49}], "formation_energy_with_fermi_level_at_valence_band_top_eV": {"0": 1.14, "-1": 2.9, "-2": 4.27}, "formation_energy_with_fermi_level_in_mid_gap_eV": 1.14, "growth_for_these_energies": {"favours_the_defect": "most", "chemical_potentials_from_elements_at_0_K_eV": {"Pb": -1.4, "Ti": -8.03}, "in_equilibrium_with": ["O₂ gas at 1000 K and 1 bar", "solid PbO from the Materials Project"]}, "opposite_growth": {"chemical_potentials_from_elements_at_0_K_eV": {"Pb": 0.0, "Ti": -4.63}, "in_equilibrium_with": ["elemental Pb", "solid PbTi₃O₇ from the Materials Project"], "adds_to_formation_energy_eV": 2.0}, "capture_of_a_carrier": {"charge_before": -1, "captures": "electron", "zero_phonon_line_eV": 1.69, "relaxation_energy_eV": 0.98, "mean_phonon_energy_meV": 65, "huang_rhys_factor": 15.1, "classical_barrier_to_nonradiative_capture_eV": 0.13, "emission_peak_if_radiative_eV": 0.71, "emission_width_at_300_K_eV": 0.64}}, "structure": {"cell": {"a": 3.842, "c": 4.486}, "sites": [["Pb", "1a", 0, 0, 0], ["Ti", "1b", 0.5, 0.5, 0.4515], ["O", "1b", 0.5, 0.5, 0.8397], ["O", "2c", 0.5, 0, 0.3486]], "relaxed_in": "r²SCAN", "starting_structure": "a measured one from the Crystallography Open Database"}, "ground_state": {"method": "r²SCAN", "program": "our DFT code", "energy_above_hull_meV_per_atom": 0, "magnetic_order": "none"}, "notes_on_the_results": {"notes": ["Aligned by the mean electrostatic potential, HSE06's valence-band top lies 0.37 eV below r²SCAN's, and its conduction-band bottom 0.55 eV above r²SCAN's, whose gap is 2.14 eV with the supercell's settings. These values leave out spin–orbit coupling, which narrows the ground state's gap by 0.02 eV. Unless it is said below, a deep level stays put while those edges move, so its depth changes by that edge's shift.", "With r²SCAN, VASP also relaxed the states that are stable or nearly so in a larger supercell, of 125 atoms whose images lie 12.4 Å apart, and corrected them likewise. That changed their energies by +0.01 eV at +2, −0.34 eV at +1, −0.04 eV at 0, −0.05 eV at −1 and −0.03 eV at −2. The results include those changes, while the structures, the relaxation that follows a capture and any other state's energy are the first cell's. Counting from the valence-band top, the first cell alone gave (+2/0) at 0.07 eV; (0/−2) at 1.56 eV. Not all of that is settled.", "The level (0/−2) takes more than one electron at once (negative U), and there the charge −1 lies 0.19 eV higher.", "At a charge of 0, it has 5 O at 2.04 to 2.11 Å, where Ti had 5 O at 1.74 to 1.98 Å. At a charge of +2, it has 5 O at 2.08 to 2.12 Å, where Ti had 5 O at 1.74 to 1.98 Å. At a charge of −2, it has 5 O at 2.33 Å, where Ti had 5 O at 1.74 to 1.98 Å, and lies 0.3 Å off the site, and one O atom has moved 0.8 Å away from the defect's site.", "At a charge of −1 the defect can capture an electron from the conduction-band bottom, which frees 1.69 eV. The atoms then move, by 2.8 amu^½ Å in mass-weighted distance, and give 0.98 eV to phonons, so the emission peaks at 0.71 eV. Of that relaxation, 0.34 eV is the correction for the cell's size, mostly for the ions' polarisation beyond it. The motion and its forces are only those within the cell. By the forces that set off that motion, the phonons' mean energy is 65 meV, and so the Huang–Rhys factor is 15. That makes the band 0.59 eV wide at half its height in the cold, and 0.64 eV at 300 K. The two states' parabolas cross 0.13 eV up, which is the classical barrier to capture without light. Any error in HSE06's gap passes into these energies. This capture is at the level (−1/−2), 1.38 eV above the valence-band top and 1.69 eV below the conduction-band bottom. That isn't among the levels above, since the state at a charge of −1 misses being stable by 0.19 eV where it comes nearest. In that state, with one unpaired electron and 45% of the atoms' spin on one Pb and one O, it has 5 O at 2.16 to 2.23 Å, where Ti had 5 O at 1.74 to 1.98 Å. Stiff modes rule the phonons' mean energy, so the Huang–Rhys factor is a lower bound. In our tests in GaN, this method's emission peaks were 0.15 to 0.9 eV too low.", "At a charge of +2, but for the move of the valence-band top to HSE06's, holes are bound hardly more deeply than in the perfect crystal, if at all, and may lie on the host. So that charge isn't counted. The charge +1 misses being stable by 0.24 eV. But its hole is taken to move with the valence-band top from r²SCAN to HSE06, which adds 0.37 eV, while those at +2 aren't, in much the same structure. So it may be stable, and its energy and levels aren't settled. Whether a charge more positive than 0 is stable isn't known, since that turns on an energy that this method can't give.", "These numbers aren't settled, and are only for information. With the Fermi level at the valence-band top, the formation energy came out at 1.05 eV at a charge of +2 and 1.33 eV at +1. Counted from the valence-band top, the runs put the level (+2/0) at 0.04 eV.", "O₂ is taken as no richer than at 1000 K and 1 bar, and all else is at 0 K. With the Fermi level less than 0.93 eV below the conduction-band bottom its energy is below zero, so it would form until it had pushed the Fermi level back.", "An electron that might trap itself beside it wasn't sought. This Pb has no valence electron left to give once the defect's charge is 0, so at +2 the further holes are on the host's atoms, some of which may have formed a new bond. Only the nearest neighbours are listed, so longer bonds may be left out. In such a compound of Pb and Ti, HSE06's gap may be too wide as well as too narrow, and the levels' depths err with it. The edges' error also passes into the formation energies of charged states, and of those with a shallow or localised carrier.", "The remaining notes are on the crystal's structure and ground state.", "Its cell's c ends 8% longer than in the measured structure from which it began, which is beyond the usual error."]}, "run_times": {"this_property": ["Our DFT code, r²SCAN single point, 2 runs (5 atoms): 3 s (150 k-points) and 5 s (588 k-points) on 4 vCPUs (AMD EPYC).", "Our DFT code, HSE06 single point with band energies (5 atoms, 180 k-points, bands at 2 k-points): 19 s on 16 vCPUs (AMD EPYC).", "Our DFT code, r²SCAN single point with band energies (5 atoms, 256 k-points, bands at 4 k-points): 7 s on 4 vCPUs (Intel Xeon).", "Our DFT code, r²SCAN DFPT Γ-point phonons, permittivity and Born charges with their ground state (5 atoms, 150 k-points, further k-points of its own for the field's response): 19 s on 4 vCPUs (Intel Xeon 6975P-C).", "pydefect, finite-size charge corrections, 31 runs: 2 to 4 s each on 4 vCPUs, summing to 72 s.", "Its runs, timed or not, include those on the perfect crystal, and any on an element, but not those behind its hull of competing phases."]}}